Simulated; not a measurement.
{"formula": "C10H4Cl2N2S", "space_group": "P-1", "property": "band gap", "method": {"name": "HSE06, without phonons or spin–orbit coupling, but for the values that name the coupling", "program": "dft", "known_error": ""}, "notes": ["Coordinates of k are in the reciprocal axes of the conventional cell."], "values": {"band_gap_eV": 2.18, "gap_type": "direct", "valence_top_at": "zone-boundary point k = (0, 0.5, 0)", "conduction_bottom_at": "zone-boundary point k = (0, 0.5, 0)", "least_direct_gap_eV": 2.18, "band_gap_with_spin_orbit_eV": 2.18}, "structure": {"cell": {"a": 6.647, "b": 8.581, "c": 9.459, "alpha": 67.71, "beta": 82.33, "gamma": 70.02}, "sites": [["C", "2i", 0.1525, 0.3066, 0.3436], ["C", "2i", 0.1799, 0.3295, 0.1897], ["C", "2i", 0.1937, 0.0682, 0.6143], ["C", "2i", 0.2032, 0.1337, 0.4499], ["C", "2i", 0.2559, 0.1836, 0.1415], ["C", "2i", 0.262, 0.8857, 0.6707], ["C", "2i", 0.2803, 0.9867, 0.401], ["C", "2i", 0.2865, 0.7505, 0.8172], ["C", "2i", 0.3066, 0.0111, 0.2465], ["C", "2i", 0.3194, 0.8286, 0.5364], ["H", "2i", 0.0949, 0.4193, 0.3808], ["H", "2i", 0.1453, 0.4623, 0.1045], ["H", "2i", 0.2753, 0.2067, 0.0203], ["H", "2i", 0.366, 0.8979, 0.2101], ["N", "2i", 0.355, 0.5821, 0.8428], ["N", "2i", 0.3929, 0.6663, 0.5403], ["S", "2i", 0.4284, 0.5037, 0.7049], ["Cl", "2i", 0.1066, 0.2107, 0.7119], ["Cl", "2i", 0.2173, 0.8094, 0.9784]], "relaxed_in": "r²SCAN+rVV10", "starting_structure": "a measured one from the Crystallography Open Database"}, "ground_state": {"method": "r²SCAN+rVV10", "program": "dft", "energy_above_hull_meV_per_atom": 334, "band_gap_eV": 1.6, "magnetic_order": "none"}, "notes_on_the_results": {"notes": ["Spin–orbit coupling doesn't change the gap in r²SCAN on this structure, and so is taken not to change HSE06's.", "The remaining notes are on the crystal's structure and ground state.", "Its volume ends 7% smaller than in the measured structure from which it began. The calculation leaves out thermal and zero-point expansion."]}, "run_times": {"this_property": ["HSE06 single point with band energies (38 atoms, 24 k-points, bands at 4 k-points): 19 s on 32 vCPUs (AMD EPYC).", "r²SCAN single point, 2 runs (38 atoms): 7 s (24 k-points) and 12 s (112 k-points) on 16 vCPUs (AMD EPYC).", "r²SCAN single point with band energies, 3 runs (38 atoms, 24 k-points): from 10 s (bands at 30 k-points) to 19 s (bands at 90 k-points) on 16 vCPUs (AMD EPYC), summing to 40 s.", "r²SCAN+SOC single point with band energies (38 atoms, 24 k-points, with a search for the band edges over many further k-points): 21 s on 16 vCPUs (AMD EPYC).", "Together these used 31 vCPU-minutes.", "Of these, the runs added for a study of the band edges with spin–orbit coupling (methods run: r²SCAN, r²SCAN+SOC) used 21 vCPU-minutes.", "A calculation may also rest on runs that weren't added for it."]}}